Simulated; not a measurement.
{"formula": "YbCu4Ag", "space_group": "F-43m", "property": "Bader charges", "method": {"name": "r²SCAN, with Bader's analysis of the density", "program": "our DFT code", "known_error": "In our tests on over 100 crystals, our DFT code's and VASP's mean charges of an element differed by 0.01 e in the median, and by about 0.3 e at most, in perchlorates, where our DFT code's match a calculation with all the electrons."}, "notes": ["A Bader charge is not an oxidation state: in a salt it's usually smaller, and in an alloy it also counts how the atoms share the space.", "Our own script averages the atoms' charges, and gives any maximum of the density on a bond between two like atoms of a non-metal or metalloid to those atoms.", "Electrons between the atoms, as in an electride, count as an atom's unless the density has a maximum there.", "The values leave out spin–orbit coupling.", "The remaining notes are on the crystal's structure and ground state.", "r²SCAN binds trivalent Yb too weakly, by about 0.6 eV for each Yb atom beyond its usual error, and divalent YbCl₂ by 0.4, in our tests against measurement. It also puts Yb's filled 4f levels too high, which narrows the gap of a compound of divalent Yb or closes it."], "caution": "The crystal's structure or ground state is in some doubt; see the notes after the results.", "structure": {"cell": {"a": 7.068}, "sites": [["Yb", "4a", 0, 0, 0], ["Cu", "16e", 0.6241, 0.6241, 0.6241], ["Ag", "4c", 0.25, 0.25, 0.25]], "relaxed_in": "r²SCAN", "starting_structure": "a calculated one from the Materials Project"}, "values": {"mean_charges_e": {"Yb": 1.39, "Cu": -0.26, "Ag": -0.36}, "mean_basin_volumes_Å3": {"Yb": 14.4, "Cu": 13.7, "Ag": 19.0}}, "ground_state": {"method": "r²SCAN", "program": "our DFT code", "energy_above_hull_meV_per_atom": 0, "magnetic_order": "none"}, "notes_on_the_results": {"notes": ["The remaining notes are on the crystal's structure and ground state.", "Spin–orbit coupling takes the ground state's density of states at the Fermi level from 0.71 to 1.09 per eV per atom. So large a change may come from a sharp peak, and is then unreliable."]}, "run_times": {"this_property": ["Our DFT code, r²SCAN single point with Bader charges (6 atoms, 1,024 k-points): 18 s on 4 vCPUs (AMD EPYC)."]}}